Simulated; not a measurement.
{"formula": "Y3CSb", "space_group": "Cmcm", "property": "phonon-limited electrical resistivity", "method": {"name": "An attempt at harmonic phonons and their coupling to each spin's electrons by linear response in PBEsol, without spin–orbit coupling, and then at the Boltzmann equation with the spins held as they came out, whose result our own script scales to the converged plasma energies", "program": "dft"}, "notes": ["Magnons and disorder of the spins are left out. They add to the resistivity and mix the two spins' currents, the more so the nearer the ordering temperature is, which isn't calculated here.", "These numbers are for spins that are held in order, which can itself make directions differ. If the real crystal orders only below 300 K, or not at all, then at 300 K its current isn't polarised, and any disordered moments may scatter more than the phonons do.", "It's in PBEsol since we don't run r²SCAN's linear response on magnets.", "The remaining notes are on the crystal's structure and ground state.", "r²SCAN can give a metal moments that are too large, or that the real one lacks, and can choose the wrong order."], "caution": "Some of these results are doubtful; see the notes after them.", "values": {"resistivity_300K_microohm_cm": null}, "structure": {"cell": {"a": 3.887, "b": 12.644, "c": 9.631}, "sites": [["Y", "4c", 0, 0.052, 0.25], ["Y", "8f", 0, 0.3765, 0.0494], ["C", "4a", 0, 0, 0], ["Sb", "4c", 0, 0.7474, 0.25]], "relaxed_in": "r²SCAN", "starting_structure": "a calculated one from the Open Quantum Materials Database"}, "ground_state": {"method": "r²SCAN", "program": "dft", "energy_above_hull_meV_per_atom": 0, "magnetic_order": "antiferromagnetic"}, "notes_on_the_results": {"notes": ["No value is given. Its moments change by 100% with the smearing and k-points of the linear response, so they are too fragile for it.", "The run's numbers follow all the same. They may be far off.", "The DFT code relaxed the crystal again in PBEsol, starting from the ground state's magnetic order, where its volume is 3.9% smaller. The moments within its atoms' spheres are 31% below the ground state's. Linear response gave its harmonic phonons and their coupling to each spin's electrons, on a mesh that stands for a supercell 12 Å wide.", "With the spins held as they came out, the Boltzmann equation gives a perfect crystal 199 μΩ cm from phonons at 300 K, as the inverse of its mean conductivity. It is 156 along a, 191 along b and 294 along c. The mean free path, weighted by the current, is 1.61 nm. That is so short that a real crystal's resistivity would begin to saturate.", "Carriers, in PBEsol: those of each spin have a plasma energy of 1.39 eV and 0.57 states per eV per atom, with λ = 0.66 and λ_tr = 0.97. λ_tr counts each collision by how much it turns the current.", "The two spins conduct alike along every direction, so the current isn't polarised.", "By Drude's formula, the resistivity is scaled from the plasma energies on the Fermi surface's mesh to the converged ones. On half as many points along each axis of that mesh, it differs by up to 7%. For any spin that carries much of the current, the full mesh's density of states is within 3% of the converged one. The phonons' own mesh wasn't refined. At q = (0, 0, 0.5), q = (0, 0.5, 0), q = (0, 0.5, 0.5), q = (0.5, 0, 0.5), q = (0.5, 0.5, 0) and q = (0.5, 0.5, 0.5) in the reciprocal axes of the cell that is given, where a distortion would double the magnetic cell, the phonons are merely interpolated, so an instability there could be missed."], "on_the_method": {"known_error": "It leaves out magnons and disorder of the spins, and in our tests it gave 0.24 to 0.79 times the measured resistivities of seven magnets that are ordered at 300 K, and Fe's current a polarisation of 21%, against 77% measured in a film (arXiv:2412.20531). Those runs had passed the checks that this one failed."}}, "run_times": {"this_property": ["PBEsol single point (20 atoms, 20 k-points, spin-polarised): 28 s on 4 vCPUs (Intel Xeon).", "PBEsol single point (20 atoms, 192 k-points, spin-polarised): 29 s on 16 vCPUs (Intel Xeon).", "PBEsol relaxation (20 atoms, 84 k-points, spin-polarised, 6 steps): 13 s on 16 vCPUs (AMD EPYC).", "PBEsol DFPT electron–phonon coupling with its ground state and Boltzmann resistivity (20 atoms, 108 k-points, 4-point q-mesh, 2,048-point fine k- and q-mesh, spin-polarised): 15 h on 60 vCPUs (Intel Xeon).", "Together these used 921 vCPU-hours."]}}